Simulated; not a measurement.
{"formula": "Nd4Bi3", "space_group": "I-43d", "property": "phonon-limited electrical resistivity", "method": {"name": "An attempt at harmonic phonons and their coupling to each spin's electrons by linear response in PBEsol, without spin–orbit coupling", "program": "our DFT code", "known_error": "It leaves out magnons and disorder of the spins, and in our tests it gave 0.24 to 0.79 times the measured resistivities of seven magnets that are ordered at 300 K, and Fe's current a polarisation of 21%, against 77% measured in a film (arXiv:2412.20531), but no crystal in those tests has 4f moments."}, "notes": ["It's in PBEsol since we don't run r²SCAN's linear response on magnets.", "The remaining notes are on the crystal's structure and ground state.", "Nd is calculated as trivalent, with its 4f electrons held in the core, so their moment and levels are left out. Its PAW file is pslibrary's, regenerated with an added f projector that was set by agreement with VASP.", "The ground state's values with spin–orbit coupling are our DFT code's without it, plus the changes that VASP finds in r²SCAN, since our DFT code can't add it with our PAW files that hold 4f electrons in the core."], "caution": "The crystal's structure or ground state is in some doubt; see the notes after the results.", "values": {"resistivity_300K_microohm_cm": null}, "structure": {"cell": {"a": 9.638}, "sites": [["Nd", "16c", 0.0712, 0.0712, 0.0712], ["Bi", "12a", 0.375, 0, 0.25]], "relaxed_in": "r²SCAN+rVV10", "starting_structure": "a calculated one from the Materials Project"}, "ground_state": {"method": "r²SCAN+rVV10", "program": "our DFT code", "energy_above_hull_meV_per_atom": 26, "magnetic_order_without_4f_moments": "ferromagnetic"}, "notes_on_the_results": {"notes": ["No value is given. PBEsol loses its moments, so the response would be of another state than the ground state's. Either state may be the real one.", "The remaining notes are on the crystal's structure and ground state.", "DFT often gives a metal weak moments, outside its 4f shells, that the real one lacks, so this one's may not be real. In the real crystal, ordered 4f spins can induce such weak moments, and set their order."]}, "run_times": {"this_property": ["Our DFT code, PBEsol single point, 3 runs (14 atoms): from 26 s (6×6×6 k-mesh) to 1.7 min (6×6×6 k-mesh, spin-polarised) on 4 vCPUs (Intel Xeon), summing to 2.7 min.", "Our DFT code, PBEsol relaxation (14 atoms, 5×5×5 k-mesh, 5 steps): 97 s on 4 vCPUs (Intel Xeon).", "Together these used 17 vCPU-minutes."]}}